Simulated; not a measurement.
{"formula": "C12H24INaO6", "space_group": "R-3", "property": "effective masses", "method": {"name": "r²SCAN+rVV10 without spin–orbit coupling or phonons, as the bare bands' conductivity masses, averaged over each edge's carriers at 300 K", "program": "The DFT code and BoltzTraP2 26.3.1", "known_error": "We have no test on bands as narrow as its holes', whose masses depend strongly on the functional, and whose real carriers often hop as small polarons, while in our tests the electrons' masses of 12 semiconductors were 8% off HSE06's."}, "notes": ["A carrier's mass is the harmonic mean over directions.", "The distance to the next band is the least at one k-point, among the states within 0.1 eV of the edge.", "A density-of-states mass gives the effective density of states at 300 K, and can lie under the conductivity mass where a band isn't parabolic.", "Spin–orbit coupling on its heavy atoms can change the masses markedly.", "Coordinates of k are in the reciprocal axes of the conventional cell.", "The remaining notes are on the crystal's structure and ground state.", "The gap in r²SCAN+rVV10 is typically 20 to 30% too narrow, by our tests.", "With spin–orbit coupling a gap in r²SCAN+rVV10 is usually too narrow, so it needn't be nearer the real one than the gap without."], "caution": "The crystal's structure or ground state is in some doubt; see the notes after the results.", "structure": {"cell": {"a": 10.627, "c": 12.274}, "sites": [["Na", "3a", 0, 0, 0], ["H", "18f", -0.0008, 0.4863, 0.305], ["H", "18f", 0.0159, 0.8857, 0.2509], ["H", "18f", 0.0315, 0.7316, 0.2143], ["H", "18f", 0.0216, 0.7528, 0.7202], ["C", "18f", 0.0149, 0.5262, 0.3885], ["C", "18f", 0.0411, 0.2225, 0.7852], ["O", "18f", 0.0769, 0.2079, 0.8951], ["I", "3b", 0, 0, 0.5]], "relaxed_in": "r²SCAN+rVV10", "starting_structure": "a measured one from the Crystallography Open Database"}, "values": {"electron_mass_mₑ": 1.1, "electron_masses_by_direction_mₑ": {"in the ab plane": 1.2, "along c": 0.85}, "electron_density_of_states_mass_mₑ": 1.0, "effective_density_of_conduction_states_at_300_K_per_cm3": 2.5e+19, "conduction_bottom_at": "Γ", "distance_to_the_next_conduction_band_eV": 0.24, "hole_mass_mₑ": 24, "hole_masses_by_direction_mₑ": {"in the ab plane": 19, "along c": 45}, "hole_density_of_states_mass_mₑ": 21, "effective_density_of_valence_states_at_300_K_per_cm3": 2.4e+21, "valence_top_at": "zone-boundary point k = (0.5, 0, 0.5)", "distance_to_the_next_valence_band_eV": 0.0}, "ground_state": {"method": "r²SCAN+rVV10", "program": "dft", "energy_above_hull_meV_per_atom": 199, "magnetic_order": "none"}, "notes_on_the_results": {"notes": ["The remaining notes are on the crystal's structure and ground state.", "Its volume ends 5% smaller than in the measured structure from which it began."]}, "run_times": {"this_property": ["r²SCAN+rVV10 single point with band energies, 5 runs (44 atoms, 3×3×3 k-mesh): from 9 s (bands at 26 k-points) to 23 s (bands at 320 k-points) on 16 vCPUs (AMD EPYC), summing to 86 s.", "BoltzTraP2, band interpolation and Boltzmann transport (44 atoms, 5 bands, 287 irreducible k-points): 3 s on 4 vCPUs (Intel Xeon).", "Together these used 23 vCPU-minutes."]}}